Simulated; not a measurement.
{"formula": "Cs4Ho3ErSe8", "space_group": "R-3m", "property": "refractive index and optical absorption", "method": {"name": "r²SCAN+rVV10 by independent particles, moved to HSE06's gap, without excitons, local fields, phonons or spin–orbit coupling", "program": "our DFT code", "known_error": "We have no test with 4f electrons held in the core, and in our tests on 54 other crystals with direct gaps over 1.2 eV, it missed the refractive index measured below the gap by 3% on average."}, "notes": ["The 4f electrons of Ho and Er are held in the core, so every transition from or to them is missing, and the real crystal can absorb light below these onsets.", "The onsets share the error of HSE06's gap. In our tests on six semiconductors with 4f electrons in the core, HSE06's gap was narrower than the measured one, mostly an edge of absorption, by 0.35 eV on average and by up to 0.6.", "The remaining notes are on the crystal's structure and ground state.", "Ho and Er are calculated as trivalent, with their 4f electrons held in the core, so those moments and levels are left out. Their PAW files are pslibrary's, regenerated with an added f projector that was set by agreement with VASP.", "The gap in r²SCAN+rVV10 is usually too narrow, but the 4f levels that are left out, above all Pr's and Tb's, can really lie inside a wide gap, and make the real one narrower still."], "values": {"refractive_index_at_long_wavelengths": 2.29, "electronic_permittivity": 5.24, "refractive_index_at_589_nm": 2.43, "refractive_index_at_589_nm_by_polarisation": {"across c": 2.46, "along c": 2.37}, "birefringence_at_long_wavelengths": 0.065, "birefringence_at_589_nm": 0.092, "abbe_number": null, "onset_of_direct_absorption_at_1_per_μm_eV": 3.31, "onset_above_band_gap_eV": 0.75, "onset_of_direct_absorption_at_10_per_μm_eV": 3.4, "direct_absorption_at_589_nm_per_μm": 0, "efficiency_of_an_ideal_solar_cell_0.5_μm_thick_by_direct_absorption_percent": 1.6}, "structure": {"cell": {"a": 8.357, "c": 24.917}, "sites": [["Cs", "3a", 0, 0, 0], ["Cs", "9e", 0.5, 0, 0], ["Ho", "9d", 0.5, 0, 0.5], ["Er", "3b", 0, 0, 0.5], ["Se", "6c", 0, 0, 0.2286], ["Se", "18h", 0.1662, 0.8338, 0.5618]], "relaxed_in": "r²SCAN+rVV10", "starting_structure": "a calculated one from the Alexandria database"}, "ground_state": {"method": "r²SCAN+rVV10", "program": "our DFT code", "energy_above_hull_meV_per_atom": 2, "magnetic_order_without_4f_moments": "none"}, "notes_on_the_results": {"notes": ["Every transition is moved up by 0.48 eV, which makes the least direct gap 2.57 eV, as in HSE06. That is also its band gap. The calculated cell is nearly 4 copies of a smaller one, whose bands it folds together, so the least direct gap here may be an indirect gap of that smaller cell.", "The transition across r²SCAN+rVV10's least direct gap, at Γ in this cell's folded zone, is forbidden or nearly so: its Kane energy 2|p|²/m is under 0.01 eV. The first transition at that point whose mean Kane energy is 1 eV or more lies 0.78 eV higher.", "Direct absorption that is under 1 per μm, but can still matter in a thick piece, begins at the least direct gap of 2.57 eV.", "The polarisations' onsets lie close together: their spread, from where one reaches 1 per μm to where all do, is 0.02 eV.", "Up to 10 eV, the mean ε₂, smoothed by 0.1 eV, has peaks of 7.0 at 4.1 eV and 8.4 at 7.2 eV.", "The mean index rises by 0.1293 from 656 to 486 nm, for an Abbe number of 11.1, which doesn't count, since the crystal absorbs at or near those wavelengths.", "Sunlight (AM1.5G) offers 5.4 mA/cm² above the band gap of 2.57 eV, of which a film 500 nm thick on a mirror, with no reflection at its front, absorbs 0.8. With only the radiative loss of a perfect absorber with that gap, a film's efficiency would be 1.6%."]}, "run_times": {"this_property": ["Our DFT code, HSE06 single point with band energies (16 atoms, 25 k-points, bands at 2 k-points): 5.2 min on 16 vCPUs (Intel Xeon).", "Our DFT code, r²SCAN+rVV10 single point with independent-particle optics (16 atoms, 50 k-points, 212 bands, k·p interpolation between the k-points): 3.5 min on 4 vCPUs (Intel Xeon).", "Our DFT code, r²SCAN+rVV10 single point with independent-particle optics (16 atoms, 50 k-points, 1 k-point for the optics, 51 empty bands): 89 s on 4 vCPUs (Intel Xeon).", "Together these used 1.7 vCPU-hours."]}}